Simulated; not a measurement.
{"formula": "Ca2SbF", "space_group": "Cmce", "property": "relaxed structure and formation energy", "method": {"name": "r²SCAN+rVV10", "program": "dft"}, "notes": ["A learned potential took the relaxation's first steps, and DFT finished it. No distortion of lower symmetry was looked for, except any that an order of spins or orbitals brings, so the crystal may be unstable against one.", "The values with spin–orbit coupling rest on a further run, with no atom moved. All the others leave it out.", "The hull is built from a list of measured and predicted phases of these elements, in the same method. Most of those were relaxed by a learned potential and then loosely by DFT, which in a few left the potential's cell as it was.", "A label such as Ca1 counts that element's sites, in the structure's order.", "The formation energy is relative to fcc Ca, rhombohedral Sb and F₂ molecules.", "Our list of phases has no other structure of this formula, so none was compared.", "The gap in r²SCAN+rVV10 is typically 20 to 30% too narrow, by our tests."], "structure": {"cell": {"a": 6.708, "b": 13.406, "c": 8.82}, "sites": [["Ca", "8e", 0.25, 0.1541, 0.25], ["Ca", "8f", 0, 0.1148, 0.6081], ["Sb", "8f", 0, 0.1668, 0.9416], ["F", "8f", 0, 0.0569, 0.3593]], "relaxed_in": "r²SCAN+rVV10", "before_relaxation": {"source": "a calculated one from the Alexandria database", "space_group": "Cmce", "cell": {"a": 6.777, "b": 13.675, "c": 8.881}, "sites": [["Ca", "8e", 0.25, 0.1568, 0.25], ["Ca", "8f", 0, 0.1143, 0.6095], ["Sb", "8f", 0, 0.1696, 0.942], ["F", "8f", 0, 0.0569, 0.3579]]}}, "values": {"formation_energy_eV_per_atom": -2.306, "energy_above_hull_meV_per_atom": 83, "cohesive_energy_eV_per_atom": 4.33, "band_gap_eV": 1.21, "gap_is_direct": false, "least_direct_gap_eV": 1.28, "density_g_per_cm3": 3.7, "volume_Å3_per_atom": 24.79, "magnetic_order": "none", "formation_energy_with_spin_orbit_eV_per_atom": -2.306, "band_gap_with_spin_orbit_eV": 1.18, "least_direct_gap_with_spin_orbit_eV": 1.25, "dimensions_of_bonding": 3, "is_polar": false, "nearest_neighbours_Å": {"Ca–F": 2.32, "Ca–Sb": 3.02}, "neighbours": {"Ca1": "2 F at 2.33 Å (112° apart), 4 Sb (2 at 3.20 and 2 at 3.38 Å) and 2 Ca at 3.35 Å", "Ca2": "2 F at 2.32 and 2.33 Å (78° apart) and 4 Sb (1 at 3.02, 1 at 3.28 and 2 at 3.45 Å)", "Sb": "8 Ca at 3.02 to 3.45 Å", "F": "4 Ca (1 at 2.32 and 3 at 2.33 Å)"}, "lowest_mixture_of_other_formulas": [{"formula": "Ca5Sb3F", "space_group": "I4/mcm", "share_of_atoms": 0.75, "formation_energy_eV_per_atom": -1.756, "structure_is_by_analogy": true}, {"formula": "CaF2", "space_group": "Fm-3m", "share_of_atoms": 0.25, "formation_energy_eV_per_atom": -4.289, "structure_is_from": "the Materials Project"}], "energy_above_that_mixture_meV_per_atom": 83}, "notes_on_the_results": {"notes": ["No moments survive from a start with parallel spins.", "The band gap is indirect, from the zone-boundary point k = (0, 1, 0) to Γ. The least direct gap lies at the zone-boundary point k = (0, 1, 0). Here k is in the reciprocal axes of the conventional cell."], "on_the_method": {"known_error": "On compounds with a large volume per atom in our tests, it missed measured formation enthalpies by 0.06 eV per atom and volumes by 1.7% on average. Its competing phases and elements may have used any of our builds. Put on one zero, their energies agreed within 0.13 meV per atom in nine of ten, but about one magnetic run in fifty ended in another state."}}, "run_times": {"relaxation_and_ground_state": ["The learned potential PET-MAD, first guess at the structure, which DFT may not use (16 atoms): 22 s on 4 vCPUs (AMD EPYC).", "r²SCAN+rVV10 single point, 2 runs (16 atoms): 11 s (3×3×3 k-mesh) and 24 s (24 k-points, spin-polarised) on 4 vCPUs (AMD EPYC).", "r²SCAN+rVV10 single point (16 atoms, 120 k-points): 9 s on 16 vCPUs (AMD EPYC).", "r²SCAN+rVV10 relaxation (16 atoms, 24 k-points, 5 steps): 10 s on 16 vCPUs (AMD EPYC).", "r²SCAN+rVV10 single point with band energies (16 atoms, 24 k-points, bands at 44 k-points): 7 s on 16 vCPUs (AMD EPYC).", "r²SCAN+rVV10 single point with band energies (16 atoms, 24 k-points, bands at 8 k-points): 16 s on 4 vCPUs (AMD EPYC).", "r²SCAN+rVV10+SOC single point with band energies (16 atoms, 3×3×3 k-mesh, bands at 12 k-points): 17 s on 16 vCPUs (AMD EPYC).", "Together these used 16 vCPU-minutes."]}}